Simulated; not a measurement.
{"formula": "In(NH3)3Cl3", "space_group": "P-1", "property": "Bader charges", "method": {"name": "r²SCAN+rVV10, with Bader's analysis of the density", "program": "our DFT code", "known_error": "In our tests on over 100 crystals, our DFT code's and VASP's mean charges of an element differed by 0.01 e in the median, and by about 0.3 e at most, in perchlorates, where our DFT code's match a calculation with all the electrons."}, "notes": ["A Bader charge is not an oxidation state: in a salt it's usually smaller, and in an alloy it also counts how the atoms share the space.", "Our own script averages the atoms' charges, and gives any maximum of the density on a bond between two like atoms of a non-metal or metalloid to those atoms.", "The remaining notes are on the crystal's structure and ground state.", "In a crystal of molecules, the gap in r²SCAN+rVV10 was typically 35 to 45% narrower than by G₀W₀ in our tests."], "values": {"mean_charges_e": {"In": 1.81, "N": -1.2, "H": 0.44, "Cl": -0.72}, "mean_basin_volumes_Å3": {"In": 13.1, "N": 15.3, "H": 3.5, "Cl": 31.5}}, "structure": {"cell": {"a": 5.766, "b": 6.765, "c": 9.569, "alpha": 86.48, "beta": 86.17, "gamma": 86}, "sites": [["In", "1a", 0, 0, 0], ["In", "1h", 0.5, 0.5, 0.5], ["N", "2i", 0.1872, 0.9929, 0.7837], ["N", "2i", 0.1898, 0.7101, 0.0686], ["N", "2i", 0.2553, 0.3029, 0.4177], ["H", "2i", 0.0855, 0.066, 0.7113], ["H", "2i", 0.0827, 0.6288, 0.1351], ["H", "2i", 0.0879, 0.3237, 0.4585], ["H", "2i", 0.2517, 0.3161, 0.3107], ["H", "2i", 0.219, 0.8499, 0.7553], ["H", "2i", 0.3361, 0.7284, 0.1189], ["H", "2i", 0.3053, 0.1575, 0.4413], ["H", "2i", 0.2405, 0.6252, -0.0139], ["H", "2i", 0.3424, 0.0567, 0.7789], ["Cl", "2i", 0.2622, 0.8077, 0.4122], ["Cl", "2i", 0.2601, 0.4974, 0.7327], ["Cl", "2i", 0.305, 0.2015, 0.0866]], "relaxed_in": "r²SCAN+rVV10", "starting_structure": "a measured one from the Crystallography Open Database"}, "ground_state": {"method": "r²SCAN+rVV10", "program": "our DFT code", "energy_above_hull_meV_per_atom": 0, "magnetic_order": "none"}, "run_times": {"this_property": ["Our DFT code, r²SCAN+rVV10 single point with Bader charges (32 atoms, 112 k-points): 18 s on 16 vCPUs (AMD EPYC)."]}}